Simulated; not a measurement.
{"formula": "Ca2Zn4Ga3Si", "space_group": "P-4m2", "property": "relaxed structure and formation energy", "method": {"name": "r²SCAN", "program": "dft", "known_error": "On alloys and other crystals with few anions or none in our tests, it missed measured formation enthalpies by 0.05 eV per atom and volumes by 1.5% on average. Its competing phases and elements may have used any of our builds. Put on one zero, their energies agreed within 0.13 meV per atom in nine of ten, but about one magnetic run in fifty ended in another state."}, "notes": ["A learned potential took the relaxation's first steps, and DFT finished it. No distortion of lower symmetry was looked for, except any that an order of spins or orbitals brings, so the crystal may be unstable against one.", "The hull is built from a list of measured and predicted phases of these elements, in the same method. Most of those were relaxed by a learned potential and then loosely by DFT, which in a few left the potential's cell as it was.", "The states at the Fermi level are averaged over about 0.1 eV.", "A label such as Zn1 counts that element's sites, in the structure's order.", "Our list of phases has no other structure of this formula, so none was compared."], "structure": {"cell": {"a": 4.126, "c": 10.883}, "sites": [["Ca", "2g", 0, 0.5, 0.25], ["Zn", "1a", 0, 0, 0], ["Zn", "1b", 0.5, 0.5, 0], ["Zn", "2g", 0, 0.5, 0.6373], ["Ga", "1c", 0.5, 0.5, 0.5], ["Ga", "2g", 0, 0.5, 0.8626], ["Si", "1d", 0, 0, 0.5]], "relaxed_in": "r²SCAN", "before_relaxation": {"source": "a calculated one from the Alexandria database", "space_group": "P-4m2", "cell": {"a": 4.216, "c": 10.814}, "sites": [["Ca", "2g", 0, 0.5, 0.2531], ["Zn", "1a", 0, 0, 0], ["Zn", "1b", 0.5, 0.5, 0], ["Zn", "2g", 0, 0.5, 0.6344], ["Ga", "1c", 0.5, 0.5, 0.5], ["Ga", "2g", 0, 0.5, 0.8627], ["Si", "1d", 0, 0, 0.5]]}}, "values": {"formation_energy_eV_per_atom": -0.351, "energy_above_hull_meV_per_atom": 47, "cohesive_energy_eV_per_atom": 2.68, "band_gap_eV": 0.0, "states_at_fermi_level_per_eV_per_atom": 0.33, "unenhanced_sommerfeld_coefficient_mJ_per_K2_per_mol_of_atoms": 0.77, "density_g_per_cm3": 5.19, "volume_Å3_per_atom": 18.53, "magnetic_order": "none", "dimensions_of_bonding": 3, "is_polar": false, "nearest_neighbours_Å": {"Zn–Ga": 2.45, "Zn–Si": 2.55, "Ca–Ga": 3.16}, "neighbours": {"Ca": "6 Ga (4 at 3.16 and 2 at 3.41 Å), 8 Zn (4 at 3.16 and 4 at 3.41 Å) and 2 Si at 3.41 Å", "Zn1 and Zn2": "4 Ga at 2.55 Å, 4 Zn at 2.92 Å and 4 Ca at 3.41 Å [distorted cuboctahedron]", "Zn3": "3 Ga (1 at 2.45 and 2 at 2.55 Å), 2 Si at 2.55 Å and 4 Ca at 3.16 Å", "Ga1": "4 Zn at 2.55 Å, 4 Si at 2.92 Å and 4 Ca at 3.41 Å [distorted cuboctahedron]", "Ga2": "5 Zn (1 at 2.45 and 4 at 2.55 Å) and 4 Ca at 3.16 Å", "Si": "4 Zn at 2.55 Å, 4 Ga at 2.92 Å and 4 Ca at 3.41 Å [distorted cuboctahedron]"}, "lowest_mixture_of_other_formulas": [{"formula": "CaZnGa3", "space_group": "I-4m2", "share_of_atoms": 0.5, "formation_energy_eV_per_atom": -0.438, "structure_is_from": "Alexandria"}, {"formula": "Ca4Zn51", "space_group": "R-3", "share_of_atoms": 0.186, "formation_energy_eV_per_atom": -0.196, "structure_is_from": "the Materials Project"}, {"formula": "CaZnSi", "space_group": "P6_3/mmc", "share_of_atoms": 0.178, "formation_energy_eV_per_atom": -0.53, "structure_is_from": "the Materials Project"}, {"formula": "Ca2Zn5Si3", "space_group": "P4mm", "share_of_atoms": 0.136, "formation_energy_eV_per_atom": -0.361, "structure_is_by_analogy": true}], "energy_above_that_mixture_meV_per_atom": 47}, "notes_on_the_results": {"notes": ["The formation energy is relative to fcc Ca, hcp Zn, α-Ga and diamond Si.", "No lower state came from starting with parallel spins."]}, "run_times": {"relaxation_and_ground_state": ["The learned potential PET-MAD, first guess at the structure, which DFT may not use (10 atoms): 11 s on 4 vCPUs (AMD EPYC).", "r²SCAN single point, 5 runs (10 atoms): from 12 s (196 k-points, light settings) to 23 s (486 k-points) on 4 vCPUs (AMD EPYC), summing to 88 s.", "r²SCAN relaxation (10 atoms, 196 k-points, 5 steps): 22 s on 4 vCPUs (AMD EPYC).", "r²SCAN relaxation (10 atoms, 486 k-points, 5 steps): 18 s on 16 vCPUs (AMD EPYC).", "r²SCAN single point with band energies (10 atoms, 256 k-points, bands at 126 k-points): 15 s on 16 vCPUs (AMD EPYC).", "Together these used 17 vCPU-minutes."]}}